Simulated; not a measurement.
{"formula": "Ca11Zn4In9", "space_group": "Cmmm", "property": "orbital make-up of the electronic states", "method": {"name": "r²SCAN, with Löwdin's projections of the states", "program": "our DFT code", "known_error": "In our tests on 61 crystals, our DFT code and VASP agreed within 0.05 eV on a centre and 1 point on a share nine times in ten, but another choice of orbitals often changes a share by 10 to 60% of itself, and typically moves a centre by 0.1 eV, or by 0.3 for an early metal's d and 0.7 for a metal's p."}, "notes": ["Our DFT code projects the states on free atoms' orbitals, made orthogonal by Löwdin's method, and our own script averages over energy, so counts and shares are approximate.", "A shell's centre is the mean energy of the middle 80% of its filled states, over all its element's atoms, and its marks are the means around their 10% and 90% points. Its count includes its share of the bonds, so a formally empty shell has one too.", "In our tests against measurement (in arXiv:1505.05245 and arXiv:2007.11150), r²SCAN put the d states of Zn and Cd 1.6 to 3.2 eV too high.", "Energies are from the Fermi level, and states are counted down to −17 eV. A shell may have gaps between its marks, so its centre is a mean and needn't be a level. Weight in a distant band can pull a mark far out, and the centre too.", "Densities of states are of both spins, and are converged to about 5%, except beside narrow peaks and in dips. Those at the Fermi level are averaged over about 0.1 eV, so beside a steep edge they take in its tail.", "The rest of the states lies in shells that aren't named, such as most elements' outer s, or in no orbital, as between the atoms. Most metals' empty p shells aren't projected on, so their neighbours' counts and shares take in part of that weight.", "The empty d shell of Ca is projected on for the shares, and not for the counts.", "The d shell of Ca is wide enough to take in part of the neighbours' states, so its weight at the Fermi level can be too high.", "These states are calculated without spin–orbit coupling, which would split In 5p."], "structure": {"cell": {"a": 14.952, "b": 22.472, "c": 3.757}, "sites": [["Ca", "2a", 0, 0, 0], ["Ca", "4g", 0.306, 0, 0], ["Ca", "4i", 0, 0.1619, 0], ["Ca", "4i", 0, 0.3738, 0], ["Ca", "8p", 0.2348, 0.1747, 0], ["Zn", "8q", 0.1542, 0.3978, 0.5], ["In", "2c", 0.5, 0, 0.5], ["In", "8q", 0.1019, 0.269, 0.5], ["In", "8q", 0.1491, 0.0702, 0.5]], "relaxed_in": "r²SCAN", "starting_structure": "a calculated one from the Alexandria database"}, "values": {"filled_shells": {"Zn 3d": {"electrons_per_atom": 10.0, "centre_eV": -7.41, "lower_mark_eV": -7.5, "upper_mark_eV": -7.4}, "In 5s": {"electrons_per_atom": 1.5, "centre_eV": -5.27, "lower_mark_eV": -7.1, "upper_mark_eV": -2.3}, "In 5p": {"electrons_per_atom": 3.0, "centre_eV": -1.7, "lower_mark_eV": -4.7, "upper_mark_eV": -0.4}}, "states_at_the_fermi_level_per_eV_per_atom": 0.44, "mean_states_per_eV_per_atom_in_ranges_from_the_fermi_level": {"−1.5 to 0 eV": 0.59, "−0.3 to 0 eV": 0.49, "0 to 0.3 eV": 0.36, "0 to 1.5 eV": 0.43}, "shares_at_the_fermi_level_percent": {"Ca 3d": 40, "In 5p": 36, "In 5s": 3, "the rest": 21}, "states_at_the_fermi_level_per_eV_per_atom_of_its_element": {"Ca 3d": 0.39, "Zn 3d": 0.006, "In 5s": 0.032, "In 5p": 0.42}}, "ground_state": {"method": "r²SCAN", "program": "our DFT code", "energy_above_hull_meV_per_atom": 38, "magnetic_order": "none"}, "notes_on_the_results": {"notes": ["Within 1.5 eV of the Fermi level the density of states, per eV and atom and averaged over about 0.1 eV, is highest (0.72) at −1.05 eV. It stays above half of that from −1.88 to +0.13 eV, which reaches beyond those 1.5 eV. Within 1.5 eV of the Fermi level it is lowest (0.34) at +0.25 eV."]}, "run_times": {"this_property": ["Our DFT code, r²SCAN single point with density of states, 2 runs (24 atoms, 90 k-points, 648-point k-mesh for the density of states): 2.0 to 4.6 min each on 16 vCPUs (Intel Xeon).", "Of these, the runs added for the analysis of the shells (methods run: r²SCAN) used 32 vCPU-minutes.", "Of these, the runs added for the analysis of the Fermi level (methods run: r²SCAN) used 73 vCPU-minutes.", "A calculation may also rest on runs that weren't added for it."]}}